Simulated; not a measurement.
{"formula": "Sr2Pd4PtSn3", "space_group": "P-4m2", "property": "orbital make-up of the electronic states", "method": {"name": "r²SCAN, with Löwdin's projections of the states", "program": "our DFT code", "known_error": "In our tests on 61 crystals, our DFT code and VASP agreed within 0.05 eV on a centre and 1 point on a share nine times in ten, but another choice of orbitals often changes a share by 10 to 60% of itself, and typically moves a centre by 0.1 eV, or by 0.3 for an early metal's d and 0.7 for a metal's p."}, "notes": ["Our DFT code projects the states on free atoms' orbitals, made orthogonal by Löwdin's method, and our own script averages over energy, so counts and shares are approximate.", "A shell's centre is the mean energy of the middle 80% of its filled states, over all its element's atoms, and its marks are the means around their 10% and 90% points. Its count includes its share of the bonds, so a formally empty shell has one too.", "Energies are from the Fermi level, and states are counted down to −12 eV, or −17 for Sn 5s and Sn 5p. A shell may have gaps between its marks, so its centre is a mean and needn't be a level. Weight in a distant band can pull a mark far out, and the centre too.", "Densities of states are of both spins, and are converged to about 5%, except beside narrow peaks and in dips. Those at the Fermi level are averaged over about 0.1 eV, so beside a steep edge they take in its tail.", "The rest of the states lies in shells that aren't named, such as most elements' outer s, or in no orbital, as between the atoms. Most metals' empty p shells aren't projected on, so their neighbours' counts and shares take in part of that weight.", "The empty d shell of Sr is projected on for the shares, and not for the counts.", "The d shell of Sr is wide enough to take in part of the neighbours' states, so its weight at the Fermi level can be too high.", "These states are calculated without spin–orbit coupling, which would split Pt 5d and Sn 5p."], "values": {"filled_shells": {"Pd 4d": {"electrons_per_atom": 9.4, "centre_eV": -3.18, "lower_mark_eV": -4.4, "upper_mark_eV": -1.6}, "Pt 5d": {"electrons_per_atom": 9.2, "centre_eV": -2.47, "lower_mark_eV": -4.1, "upper_mark_eV": -0.9}, "Sn 5s": {"electrons_per_atom": 1.5, "centre_eV": -7.61, "lower_mark_eV": -8.8, "upper_mark_eV": -2.0}, "Sn 5p": {"electrons_per_atom": 2.9, "centre_eV": -2.87, "lower_mark_eV": -4.8, "upper_mark_eV": -0.4}}, "states_at_the_fermi_level_per_eV_per_atom": 0.52, "mean_states_per_eV_per_atom_in_ranges_from_the_fermi_level": {"−1.5 to 0 eV": 0.69, "−0.3 to 0 eV": 0.64, "0 to 0.3 eV": 0.48, "0 to 1.5 eV": 0.45}, "shares_at_the_fermi_level_percent": {"Sn 5p": 36, "Pd 4d": 24, "Sr 4d": 15, "Pt 5d": 10, "Sn 5s": 3, "the rest": 10}, "states_at_the_fermi_level_per_eV_per_atom_of_its_element": {"Sr 4d": 0.4, "Pd 4d": 0.31, "Pt 5d": 0.52, "Sn 5s": 0.058, "Sn 5p": 0.63}}, "structure": {"cell": {"a": 4.441, "c": 11.284}, "sites": [["Sr", "2g", 0, 0.5, 0.2632], ["Pd", "1a", 0, 0, 0], ["Pd", "1b", 0.5, 0.5, 0], ["Pd", "2g", 0, 0.5, 0.6399], ["Pt", "1c", 0.5, 0.5, 0.5], ["Sn", "1d", 0, 0, 0.5], ["Sn", "2g", 0, 0.5, 0.8723]], "relaxed_in": "r²SCAN", "starting_structure": "a calculated one from the Alexandria database"}, "ground_state": {"method": "r²SCAN", "program": "our DFT code", "energy_above_hull_meV_per_atom": 80, "magnetic_order": "none"}, "notes_on_the_results": {"notes": ["Within 1.5 eV of the Fermi level the density of states, per eV and atom and averaged over about 0.1 eV, is highest (1.14) at −1.45 eV. Within 1.5 eV of the Fermi level it is lowest (0.39) at −0.75 eV."]}, "run_times": {"this_property": ["Our DFT code, r²SCAN single point with density of states, 2 runs (10 atoms, 256 k-points, 1,350-point k-mesh for the density of states): 25 to 34 s each on 16 vCPUs (AMD EPYC).", "Of these, the runs added for the analysis of the shells (methods run: r²SCAN) used 6.7 vCPU-minutes.", "Of these, the runs added for the analysis of the Fermi level (methods run: r²SCAN) used 9.1 vCPU-minutes.", "A calculation may also rest on runs that weren't added for it."]}}